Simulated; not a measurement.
{"material": "amorphous Ge₃₈S₆₂", "family": "infrared chalcogenide glasses", "design": {"base": "S", "second": "Ge", "second_percent": 38, "third": null, "third_percent": 0, "fourth": null, "fourth_percent": 0}, "nominal_atomic_percent": {"Ge": 38.0, "S": 62.0}, "method": "A learned potential (a NEP) cooled 6 melts of about 100 atoms (starting temperature 1200 K) at 0.7 K/ps, under 0.3 GPa, and another, PET-MAD, annealed them. r²SCAN+rVV10 then relaxed each glass's atoms and volume at 0 K. The melts were cooled under a load, which was chosen to bring six trial glasses near their measured densities. So fast a quench leaves more disorder than a real glass has, and the composition may really crystallise or unmix. VASP then calculated the cells in r²SCAN+rVV10 at one k-point, without spin. A cell counts as relaxed if no force is over 0.15 eV/Å. A learned potential proposes how the ions follow a strain or a field, and directions in which it slides are pinned. That can leave one cell's modulus a fifth too high. The moduli are Voigt's averages, an upper bound. Neighbours are counted within 0.4 Å of the sum of their covalent radii but not across four-membered rings, and their means are over the atoms. The mean bond length averages each kind of bond's median. The formation energy is from the elements' crystals and molecules, whose runs had their own cutoff and k-meshes, with no correction. The electrons' responses are plain r²SCAN's. The spectrum is of independent electrons on a finer mesh, with the empty bands raised by HSE06's shift. Tauc's line is fitted where α is 100,000 to 400,000 per cm. The index is at 1550 nm, from that spectrum alone. The index leaves out the defects' absorption, below the Tauc gap or under 0.25 eV in r²SCAN. A nearly gapless cell's index can be a fifth from the others'.", "check_against_measurements": {"summary": "Against measurements on chalcogenide films and glasses, this method's mean error, and its root-mean-square error in a change, were: density 3% low and 4% (32 cases, and 1 with no value); Young's modulus 14% low and 20% (32 cases); index 7% high and 11% (18 cases); dielectric constant κ 4% high and 24% (8 cases, and 2 with no value); Tauc gap 22% low and 29% (27 cases). Over amorphous materials of all sorts, they were 1% high and 2% for 50 bond lengths, and 1% high and 13% for 53 coordination numbers. Between like materials the Tauc gap did no better than predicting no change. There were too few cases to judge dielectric constant κ. No formation energy or thermal conductivity was compared.", "properties": {"density": {"bar": "met", "least_change_taken_as_resolved": "10%"}, "Young's modulus": {"bar": "missed, with an error in a change of 20%, against a bar of 13% and 44% for predicting no change", "least_change_taken_as_resolved": "22%"}, "refractive index": {"bar": "missed, with an error in a change of 11%, against a bar of 3.5% and 22% for predicting no change", "least_change_taken_as_resolved": "13%"}, "mean bond length": {"bar": "missed, with an error in a change of 2.7% among films, against a bar of 2% and 22% for predicting no change", "least_change_taken_as_resolved": "4%"}, "mean coordination number": {"bar": "missed, with an error in a change of 13% (15% among films), against a bar of 10% and 69% for predicting no change", "least_change_taken_as_resolved": "17%"}}, "failed": {"Tauc gap, between like materials": "an error in a change of 29%, against a bar of 9% and 24% for predicting no change"}}, "remarks": ["Tauc's line is fitted to the cells' mean r²SCAN spectrum of independent electrons, raised by that much, where α is 100,000 to 400,000 cm⁻¹."], "density_g_per_cm3": {"mean": 3.001, "standard_error": 0.031, "cells": 6}, "youngs_modulus_gpa": {"mean": 22.529, "standard_error": 1.18, "cells": 6}, "refractive_index": {"mean": 2.286, "standard_error": 0.027, "cells": 4}, "static_dielectric_constant": {"mean": 8.511, "standard_error": 0.366, "cells": 4}, "tauc_gap_ev": {"mean": 2.156, "standard_error": 0.018, "cells": 4}, "mean_coordination": {"mean": 2.727, "standard_error": 0.007, "cells": 6}, "mean_bond_length_angstrom": {"mean": 2.255, "standard_error": 0.001, "cells": 6}, "formation_energy_ev_per_atom": {"mean": -0.266, "standard_error": 0.002, "cells": 6}, "reuss_lower_bound_on_youngs_modulus_gpa": 20.247, "neighbours": {"Ge": {"Ge": {"number": 0.281, "median_distance_angstrom": 2.518}, "S": {"number": 3.447, "median_distance_angstrom": 2.244}}, "S": {"Ge": {"number": 2.113, "median_distance_angstrom": 2.244}}}, "spectrum": {"note": "Near and below the gap it includes the defect states that so fast a quench leaves.", "photon_energy_ev": [1.2, 1.7, 2.2, 2.7, 3.2, 3.7, 4.2, 4.7, 5.2], "epsilon_2": [0.0, 0.04, 0.301, 0.986, 1.77, 3.022, 4.102, 4.957, 5.79]}, "notes_on_the_results": {"remarks": ["HSE06's highest filled and lowest empty levels at Γ, which may be a defect's, lie 1.74, 1.58, 1.87, 1.84 eV apart in the cells. It puts the six levels on each side of the gap 0.60 eV further apart, on average, than r²SCAN does.", "The cells' own indices are 2.250, 2.239, 2.294, 2.357, and those cells' mean density is 3.008 g/cm³."]}, "run_times": ["melt and quench on a learned NEP in LAMMPS, and an anneal on PET-MAD-S 1.6, 6 runs (100 atoms): 1,472 to 1,489 s each on 4 vCPUs (AMD EPYC).", "r²SCAN+rVV10 relaxation in VASP, 6 runs (100 atoms): 249 to 1,315 s each on 16 vCPUs (AMD EPYC).", "r²SCAN response to a field in VASP, 4 runs (100 atoms): 915 to 2,275 s each on 16 vCPUs (AMD EPYC, Intel Xeon).", "r²SCAN+rVV10 force constants in VASP, 4 runs (100 atoms): 551 to 706 s each on 16 vCPUs (AMD EPYC, Intel Xeon).", "r²SCAN+rVV10 elastic constants in VASP, 6 runs (100 atoms): 614 to 1,241 s each on 16 vCPUs (AMD EPYC, Intel Xeon).", "HSE06 levels in VASP, 4 runs (100 atoms): 120 to 204 s each on 16 vCPUs (AMD EPYC).", "r²SCAN optical spectrum in VASP, 4 runs (100 atoms): 381 to 603 s each on 16 vCPUs (AMD EPYC)."]}